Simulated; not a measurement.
{"formula": "La(SeO3)F", "space_group": "P-1", "property": "electronic permittivity and Born charges", "method": {"name": "HSE06 perturbation theory, with the ions held, on the structure from r²SCAN", "program": "dft", "known_error": "In our tests of HSE06 on 19 crystals without moments, the electronic permittivity was typically 2% from the measured one, and at worst 35% too low."}, "notes": ["The indices and the reflectance, at normal incidence, hold well below the gap and above the vibrations, and the polarisability is by Clausius and Mossotti's relation. A single permittivity is a mean over directions, and the single index and the reflectance follow from the mean electronic permittivity. The principal indices are listed lowest first, and the birefringence is their spread.", "Tensors have x along a and y in the plane of a and b, and a Born tensor is that of the atom at its site's listed position, with a row for each direction of the field. An element's sites are numbered in the structure's order.", "The structure's stability wasn't tested in HSE06.", "The remaining notes are on the crystal's structure and ground state.", "The gap in r²SCAN is typically 20 to 30% too narrow, by our tests."], "caution": "Some of these results are doubtful; see the notes after them.", "values": {"electronic_permittivity": 2.68, "refractive_index": 1.64, "principal_refractive_indices": [1.521, 1.667, 1.716], "birefringence": 0.195, "reflectance_below_the_gap": 0.058, "electronic_polarisability_Å3_per_formula_unit": 9.89, "electronic_permittivity_tensor": [[2.35, -0.13, -0.07], [-0.13, 2.92, -0.02], [-0.07, -0.02, 2.77]], "born_charges_e": [{"site": "La", "mean": 4.22, "tensor": [[3.78, -0.29, -0.19], [0.05, 4.55, -0.01], [-0.03, -0.14, 4.33]]}, {"site": "Se", "mean": 2.57, "tensor": [[1.81, -0.39, -0.17], [-0.75, 3.2, -0.16], [-0.33, -0.04, 2.7]]}, {"site": "O1", "mean": -1.86, "tensor": [[-0.82, -0.09, 0.21], [-0.42, -2.2, 0.37], [0.58, 0.81, -2.55]]}, {"site": "O2", "mean": -1.67, "tensor": [[-1.42, 0.59, -0.12], [1.38, -2.73, 0.28], [-0.05, 0.07, -0.84]]}, {"site": "O3", "mean": -1.88, "tensor": [[-0.72, 0.18, 0.27], [-0.25, -1.97, -0.49], [-0.16, -0.73, -2.93]]}, {"site": "F", "mean": -1.39, "tensor": [[-2.62, 0, 0.01], [0, -0.84, 0.02], [-0.01, 0.03, -0.71]]}]}, "structure": {"cell": {"a": 4.672, "b": 6.799, "c": 7.368, "alpha": 92.66, "beta": 94.56, "gamma": 97.56}, "sites": [["La", "2i", 0.0498, 0.1484, 0.2588], ["Se", "2i", 0.1853, 0.3485, 0.777], ["O", "2i", 0.0375, 0.1845, 0.9262], ["O", "2i", 0.071, 0.5047, 0.2613], ["O", "2i", 0.1242, 0.1807, 0.5913], ["F", "2i", 0.4491, 0.8288, 0.7566]], "relaxed_in": "r²SCAN", "starting_structure": "a guess, made by putting other elements into another crystal's structure, and relaxing or resizing it with learned potentials"}, "ground_state": {"method": "r²SCAN", "program": "dft", "energy_above_hull_meV_per_atom": 57, "magnetic_order": "none"}, "notes_on_the_results": {"notes": ["Those differ slightly, which adds to the error of any difference between the runs, and can by itself fail a check.", "The field's k-mesh was a little too coarse. So HSE06's response is corrected by two thirds of the change that r²SCAN shows from that mesh to a converged one, since HSE06's electronic permittivity changed by about that share in our tests. Uncorrected, the mean electronic permittivity is 2.66.", "The remaining notes are on the crystal's structure and ground state.", "Another structure of this formula, one from the Materials Project in space group P2_1/c, lies 53 meV per atom below the crystal."]}, "run_times": {"this_property": ["HSE06 single point (12 atoms, 12 k-points): 9 s on 16 vCPUs (Intel Xeon).", "HSE06 DFPT permittivity and Born charges with their ground state (12 atoms, 12 k-points): 3.2 min on 16 vCPUs (AMD EPYC).", "r²SCAN DFPT permittivity and Born charges with their ground state (12 atoms, 12 k-points): 29 s on 16 vCPUs (Intel Xeon).", "r²SCAN DFPT permittivity and Born charges with their ground state (12 atoms, 40 k-points, further k-points of its own for the field's response): 17 s on 16 vCPUs (Intel Xeon).", "Together these used 66 vCPU-minutes."]}}